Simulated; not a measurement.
{"formula": "CaCu2In2", "space_group": "C2/m", "property": "plasma frequency and Fermi velocity", "method": {"name": "r²SCAN", "program": "The DFT code and BoltzTraP2 26.3.1", "known_error": "In our tests on 28 metals, its plasma frequencies missed the measured ones by 13% in the median and were mostly too high, most of all in the magnets Fe and FeSn, at 1.7 and 2.6 times the measured."}, "notes": ["BoltzTraP2 interpolated the bands from 552 irreducible k-points. The sums over the Fermi surface are at 300 K, without spin–orbit coupling. The plasma frequency is Drude's, unscreened. All electrons are taken to have one mean free path λ, which isn't calculated. Correlations that make electrons heavier are left out."], "values": {"plasma_frequency_eV": 5.56, "rms_fermi_velocity_1e5_m_per_s": 7.28, "resistivity_times_mean_free_path_1e-16_ohm_m2": 12.5, "lowest_plasma_frequency_eV": 5.16, "highest_plasma_frequency_eV": 5.92, "resistivity_times_mean_free_path_along_best_axis_1e-16_ohm_m2": 11.2, "resistivity_times_mean_free_path_along_worst_axis_1e-16_ohm_m2": 13.8}, "structure": {"cell": {"a": 10.4, "b": 4.199, "c": 5.029, "beta": 105.75}, "sites": [["Ca", "2a", 0, 0, 0], ["Cu", "4i", 0.2684, 0, 0.8804], ["In", "4i", 0.3497, 0, 0.4256]], "relaxed_in": "r²SCAN", "starting_structure": "a calculated one from the Alexandria database"}, "ground_state": {"method": "r²SCAN", "program": "dft", "energy_above_hull_meV_per_atom": 80, "magnetic_order": "none"}, "notes_on_the_results": {"notes": ["The plasma frequency is 5.92 eV along b, 5.58 normal to the ab plane and 5.16 along a, with a root mean square of 5.56. On their own k-mesh, these sums have 0.47 states per eV and atom at the Fermi level.", "The resistivity times λ is 11.2 × 10⁻¹⁶ Ω m² along b, 12.8 at 5° from the normal to the ab plane and 13.8 at 5° from a, with a harmonic mean of 12.5."]}, "run_times": {"this_property": ["r²SCAN single point with band energies (5 atoms, 432 k-points, bands at 216 k-points): 17 s on 4 vCPUs (AMD EPYC).", "r²SCAN single point with band energies, 2 runs (5 atoms, 432 k-points): 10 s (bands at 320 k-points) and 13 s (bands at 552 k-points) on 16 vCPUs (AMD EPYC).", "BoltzTraP2, band interpolation and Boltzmann transport, 2 runs (5 atoms, 4 bands): 12 s (216 irreducible k-points) and 13 s (552 irreducible k-points) on 4 vCPUs (Intel Xeon).", "Together these used 8.9 vCPU-minutes."]}}